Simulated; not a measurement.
{"formula": "VBO4", "space_group": "I-4", "property": "relaxed structure and formation energy", "method": {"name": "r²SCAN", "program": "dft", "known_error": "On oxides and halides in our tests, it missed measured formation enthalpies by 0.07 eV per atom and volumes by 1% on average. Its competing phases and elements may have used any of our builds. Put on one zero, their energies agreed within 0.13 meV per atom in nine of ten, but about one magnetic run in fifty ended in another state."}, "notes": ["A learned potential took the relaxation's first steps, and DFT finished it. No distortion of lower symmetry was looked for, except any that an order of spins or orbitals brings, so the crystal may be unstable against one.", "The hull is built from a list of measured and predicted phases of these elements, in the same method. Most of those were relaxed by a learned potential and then loosely by DFT, which in a few left the potential's cell as it was.", "In our tests the cohesive energies of 22 transition metals missed by 0.4 eV per atom on average, and a compound carries its elements' errors in proportion.", "The formation energy is relative to bcc V, α-rhombohedral B and O₂ molecules.", "The relaxed crystal is itself among the listed phases, one from the Materials Project.", "In our tests on thirteen oxides of pentavalent V, the gap in r²SCAN was from 13% narrower than the measured one to 30% wider, and more often wider."], "values": {"formation_energy_eV_per_atom": -2.488, "energy_above_hull_meV_per_atom": 17, "cohesive_energy_eV_per_atom": 6.19, "band_gap_eV": 3.31, "gap_is_direct": true, "least_direct_gap_eV": 3.31, "density_g_per_cm3": 2.48, "volume_Å3_per_atom": 14.01, "magnetic_order": "none", "dimensions_of_bonding": 3, "is_polar": false, "nearest_neighbours_Å": {"B–O": 1.46, "V–O": 1.7}, "neighbours": {"V": "4 O at 1.70 Å [VO₄ tetrahedron]", "B": "4 O at 1.46 Å", "O": "1 B at 1.46 Å and 1 V at 1.70 Å (B–O–V 144°)"}, "lowest_mixture_of_other_formulas": [{"formula": "V2O5", "space_group": "P4/n", "share_of_atoms": 0.583, "formation_energy_eV_per_atom": -2.478, "structure_is_from": "our own calculations"}, {"formula": "B2O3", "space_group": "P3_121", "share_of_atoms": 0.417, "formation_energy_eV_per_atom": -2.544, "structure_is_from": "the Materials Project"}], "energy_above_that_mixture_meV_per_atom": 17}, "structure": {"cell": {"a": 4.823, "c": 7.226}, "sites": [["V", "2a", 0, 0, 0], ["B", "2c", 0, 0.5, 0.25], ["O", "8g", 0.0997, 0.2727, 0.1342]], "relaxed_in": "r²SCAN", "before_relaxation": {"source": "a calculated one from the Materials Project", "space_group": "I-4", "cell": {"a": 4.837, "c": 7.233}, "sites": [["V", "2a", 0, 0, 0], ["B", "2c", 0, 0.5, 0.25], ["O", "8g", 0.1002, 0.2733, 0.1345]]}}, "notes_on_the_results": {"notes": ["Through its 4 O, V shares corners with 4 B. Through its 4 O, B shares corners with 4 V.", "The V₂O₅ in the mixture lies 12 meV per atom below a measured form, which is in space group Pmmn (COD 2020756).", "Learned potentials relaxed some other structures of this formula and put them higher, and DFT didn't calculate them, so one may still be lower. The nearest are in space groups P-1, P2_1/c and I4_1/amd, and are estimated to lie about 40, 60 and 120 meV per atom higher.", "No moments survive from a start with parallel spins.", "The band gap is direct, at Γ."]}, "run_times": {"relaxation_and_ground_state": ["r²SCAN single point, 2 runs (6 atoms): 5 s (5×5×5 k-mesh, spin-polarised) and 5 s (432 k-points) on 4 vCPUs.", "r²SCAN relaxation (6 atoms, 5×5×5 k-mesh, 8 steps): 6 s on 4 vCPUs (AMD EPYC 9R45).", "r²SCAN single point with band energies, 2 runs (6 atoms, 5×5×5 k-mesh): 4 s (bands at 87 k-points) and 4 s (bands at 3 k-points) on 4 vCPUs.", "Together these used 96 vCPU-seconds."]}}